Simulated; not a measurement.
{"formula": "SrTa2N4", "space_group": "Cmcm", "property": "Bader charges", "method": {"name": "r²SCAN, with Bader's analysis of the density", "program": "our DFT code", "known_error": "In our tests on over 100 crystals, our DFT code's and VASP's mean charges of an element differed by 0.01 e in the median, and by about 0.3 e at most, in perchlorates, where our DFT code's match a calculation with all the electrons."}, "notes": ["Sites are numbered by element in the order of the structure's list, and are given only where an element's atoms differ by 0.05 e or more.", "A Bader charge is not an oxidation state: in a salt it's usually smaller, and in an alloy it also counts how the atoms share the space.", "Our own script averages the atoms' charges, and gives any maximum of the density on a bond between two like atoms of a non-metal or metalloid to those atoms.", "The values leave out spin–orbit coupling."], "structure": {"cell": {"a": 3.131, "b": 10.521, "c": 10.651}, "sites": [["Sr", "4c", 0, 0.1102, 0.25], ["Ta", "8f", 0, 0.3648, 0.074], ["N", "4a", 0, 0, 0], ["N", "4c", 0, 0.4245, 0.25], ["N", "8f", 0, 0.2547, 0.6038]], "relaxed_in": "r²SCAN", "starting_structure": "a calculated one from the Alexandria database"}, "values": {"mean_charges_e": {"Sr": 1.49, "Ta": 2.59, "N": -1.67}, "charges_of_unlike_sites_e": {"N1": -1.77, "N2": -1.59, "N3": -1.65}, "mean_basin_volumes_Å3": {"Sr": 14.7, "Ta": 10.1, "N": 13.2}}, "ground_state": {"method": "r²SCAN", "program": "our DFT code", "energy_above_hull_meV_per_atom": 3, "magnetic_order": "none"}, "notes_on_the_results": {"notes": ["The remaining notes are on the crystal's structure and ground state.", "At its size, the gap in r²SCAN is typically 20 to 40% too narrow, by our tests, and can be under half the real one."]}, "run_times": {"this_property": ["Our DFT code, r²SCAN single point with Bader charges (14 atoms, 240 k-points): 22 s on 4 vCPUs (AMD EPYC)."]}}